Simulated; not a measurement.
{"formula": "CsNO2", "space_group": "P3_121", "property": "point defect", "of": {"defect": "Ca on Cs's site"}, "method": {"name": "DD-RSH-CAM supercell at one k-point, with the atoms held where r²SCAN left them after a search in PBEsol, and corrected for its size", "program": "VASP 6.6.1, with our DFT code for the band gap and the permittivities, and pydefect 0.10.1 for the correction", "known_error": "Seventeen donors' levels were 0.19 eV from measured ones on average, but the six deeper than 0.1 eV were 0.4 off and the worst 1.7."}, "notes": ["Charges from +1 to −1 were calculated, in a supercell of 48 atoms whose images lie 9.9 Å apart. There, at one mean-value k-point, away from Γ, VASP relaxed 13 defect structures with PBEsol, and then, with r²SCAN, the best at each charge that the defect held. A relaxation stops, often at its first step in the second functional, once it is predicted to gain under 4 meV more in the first or 8 meV in the second, and that gain is counted. One that runs out of steps may have up to 50 meV left. The size correction (after Kumagai and Oba) uses a static permittivity of 6.1 to 6.8 by axis.", "Only the nearest neighbours are listed, so longer bonds may be left out.", "In our tests on nine oxides of Zn, Cd or main-group metals, DD-RSH-CAM's gap was always wider than the measured one, by 0.7 eV on average. So this gap may be too wide, and levels may lie nearer one edge or both than is given.", "The remaining notes are on the crystal's structure and ground state.", "The gap in r²SCAN is typically 20 to 30% too narrow, by our tests."], "caution": "Some of these results are doubtful; see the notes after them.", "values": {"host_band_gap_eV": 7.7, "stable_charges": [1, 0], "transition_levels": [{"charges": "+1/0", "above_valence_band_eV": 5.78, "below_conduction_band_eV": 1.92}]}, "structure": {"cell": {"a": 5.934, "c": 7.889}, "sites": [["Cs", "3a", 0.303, 0, "1/3"], ["N", "3b", 0.3166, 0, "5/6"], ["O", "6c", 0.1087, 0.4847, 0.0524]], "relaxed_in": "r²SCAN", "starting_structure": "a calculated one from the Materials Project"}, "ground_state": {"method": "r²SCAN", "program": "our DFT code", "energy_above_hull_meV_per_atom": 0, "magnetic_order": "none"}, "notes_on_the_results": {"notes": ["VASP then ran DD-RSH-CAM on three of the defect's structures and on the perfect cell, with the atoms held. Those are the states that were stable in r²SCAN or might become so, and the hybrid hasn't tested any other charge. The valence-band top is the perfect cell's highest level, moved by r²SCAN's step from its k-point to the true top, and the gap of 7.7 eV is DD-RSH-CAM's by our DFT code. DD-RSH-CAM's share of exact exchange falls from 100% at short range to 41% at long range, which is the inverse of the crystal's electronic permittivity, and is half way between at 0.4 Å.", "As the Fermi level rises through the gap, the defect's charge goes from +1 to 0. (+1/0) lies 5.78 eV above the valence-band top and 1.92 eV below the conduction-band bottom. No negative state was found to be stable in the gap (though −1 misses by under 0.01 eV).", "Counting from the valence-band top, the study from r²SCAN's energies, in HSE06's gap of 4.3 eV, has (+1/0) at 2.98 eV; (0/−1) at 4.06 eV. That puts (+1/0) 1.32 eV and (0/−1) 0.23 eV below HSE06's conduction-band bottom.", "At a charge of +1, it has 6 O at 2.38 to 2.48 Å and 3 N at 3.35 to 3.53 Å, where Cs had 8 O at 3.09 to 3.47 Å and 4 N at 3.45 to 3.76 Å (of which 1 N is now 3.88 Å away and 2 O are now 3.75 to 3.78 Å away), and lies 0.4 Å off the site, and 2 O atoms have moved 1.0 to 1.1 Å towards the defect's site. At a charge of 0, with one unpaired electron and 61% of the atoms' spin on one N, it has 6 O at 2.28 to 2.43 Å and 2 N at 3.47 Å, where Cs had 8 O at 3.09 to 3.47 Å and 4 N at 3.45 to 3.76 Å (of which 2 N are now 4.12 to 4.24 Å away and 2 O are now 3.76 to 3.87 Å away), and lies 0.7 Å off the site, and 4 O atoms have moved 1.0 to 1.2 Å off their sites.", "At a charge of 0, DD-RSH-CAM leaves a force of 5.0 eV/Å, net of any in the perfect cell, on an atom, so that state might gain up to some tenths of an eV by relaxing.", "At a charge of −1 at least one starting structure didn't settle, or rearranged the whole cell, and is left out."]}, "run_times": {"this_property": ["Our DFT code, r²SCAN DFPT permittivity and Born charges with their ground state (12 atoms, 100 k-points, further k-points of its own for the field's response): 8 s on 16 vCPUs (AMD EPYC).", "Our DFT code, RPA@r²SCAN dielectric matrix at one q-point with its ground state (12 atoms, 4 k-points, 1,004 empty bands, 150 eV screening cutoff): 24 s on 16 vCPUs (Intel Xeon).", "Our DFT code, DD-RSH-CAM single point (12 atoms, 36 k-points): 32 s on 16 vCPUs (Intel Xeon).", "Our DFT code, DD-RSH-CAM's screened stand-in single point with band energies (12 atoms, 36 k-points, bands at 3 k-points): 81 s on 16 vCPUs (Intel Xeon).", "Our DFT code, r²SCAN single point (12 atoms, 36 k-points): 9 s on 4 vCPUs (Intel Xeon).", "Our DFT code, HSE06 single point with band energies (12 atoms, 36 k-points, bands at 3 k-points): 27 s on 16 vCPUs (AMD EPYC).", "Our DFT code, r²SCAN single point with band energies (12 atoms, 100 k-points, bands at 4 k-points): 20 s on 4 vCPUs (Intel Xeon).", "Our DFT code, r²SCAN DFPT Γ-point phonons, permittivity and Born charges with their ground state (12 atoms, 100 k-points, further k-points of its own for the field's response): 17 s on 16 vCPUs (AMD EPYC).", "pydefect, finite-size charge corrections, 13 runs: 1 to 3 s each on 4 vCPUs, summing to 31 s.", "Its runs, timed or not, include those on the perfect crystal, and the semilocal search for the defect's structures."]}}